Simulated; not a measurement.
{"formula": "NiIr2Cu", "space_group": "P4mm", "property": "plasma frequency and Fermi velocity", "method": {"name": "r²SCAN", "program": "The DFT code and BoltzTraP2 26.3.1", "known_error": "In our tests on 28 metals, its plasma frequencies missed the measured ones by 13% in the median and were mostly too high, most of all in the magnets Fe and FeSn, at 1.7 and 2.6 times the measured."}, "notes": ["BoltzTraP2 interpolated the bands from 845 irreducible k-points. The sums over the Fermi surface are at 300 K, without spin–orbit coupling. The plasma frequency is Drude's, unscreened. All electrons are taken to have one mean free path λ, which isn't calculated. Correlations that make electrons heavier are left out.", "These are the figures of the magnetic order that is given, and can change much with that order."], "caution": "The crystal's structure or ground state is in some doubt; see the notes after the results.", "values": {"plasma_frequency_eV": 4.85, "rms_fermi_velocity_1e5_m_per_s": 3.55, "resistivity_times_mean_free_path_1e-16_ohm_m2": 8.66, "lowest_plasma_frequency_eV": 4.55, "highest_plasma_frequency_eV": 4.99, "resistivity_times_mean_free_path_along_best_axis_1e-16_ohm_m2": 7.85, "resistivity_times_mean_free_path_along_worst_axis_1e-16_ohm_m2": 10.9, "spin_polarisation_of_current_percent": 3}, "structure": {"cell": {"a": 2.7, "c": 6.968}, "sites": [["Ni", "1a", 0, 0, 0], ["Ir", "1a", 0, 0, 0.488], ["Ir", "1b", 0.5, 0.5, 0.7534], ["Cu", "1b", 0.5, 0.5, 0.2271]], "relaxed_in": "r²SCAN", "starting_structure": "a calculated one from the Alexandria database"}, "ground_state": {"method": "r²SCAN", "program": "dft", "energy_above_hull_meV_per_atom": 74, "magnetic_order": "ferromagnetic", "kind_of_order_is_decided_in_this_method": false}, "notes_on_the_results": {"notes": ["The plasma frequency is 4.99 eV in the ab plane and 4.55 along c, with a root mean square of 4.85.", "The resistivity times λ is 7.85 × 10⁻¹⁶ Ω m² in the ab plane and 10.9 along c, with a harmonic mean of 8.66.", "The mean plasma frequency is 3.47 eV for the majority spin and 3.38 eV for the minority spin, which add in squares. In these sums the two spins have 0.37 and 0.54 states per eV and atom, with root-mean-square velocities of 4.00 and 3.21 × 10⁵ m/s. With one relaxation time, the current's spin polarisation is 3%, in favour of the majority spin.", "The remaining notes are on the crystal's structure and ground state.", "The magnetic order is undecided, since the lowest states are too close to rank with confidence. DFT often gives a metal weak moments that the real one lacks, so this one's may not be real."]}, "run_times": {"this_property": ["r²SCAN single point with band energies (4 atoms, 4,056 k-points, bands at 147 k-points, spin-polarised): 73 s on 4 vCPUs (Intel Xeon).", "r²SCAN single point with band energies, 4 runs (4 atoms, 4,056 k-points, spin-polarised): from 23 s (bands at 320 k-points) to 37 s (bands at 845 k-points) on 16 vCPUs, summing to 2.0 min.", "BoltzTraP2, band interpolation and Boltzmann transport, 3 runs (4 atoms, 17 bands): from 14 s (147 irreducible k-points) to 24 s (845 irreducible k-points) on 4 vCPUs (AMD EPYC), summing to 54 s.", "Together these used 41 vCPU-minutes."]}}